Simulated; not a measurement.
{"series": "A molecule breaks one of a surface atom's bonds (the etchant: HF; the proton's relay: NH₃; the surface: Si(100)-(2×1), with one H on each dimer atom; the site: 1; the atom's end groups at first: F; the kind of bond: one to the solid; the earlier steps' gas: HF)", "what_changes": "the number of earlier steps on that atom, and where an atom has unlike bonds the one that breaks", "about": "These values are gathered from the members' own records, and the series may have further members that aren't given here. A pair of members is compared in the methods that have both. The methods disagree on it if two put it in opposite orders, each by more than any stated margin, and it's otherwise too close to tell if one is within that margin. Signs are counted likewise. A percentage is null where the mean size is within the margin. Agreement between methods doesn't show that they're right.", "quantities": [{"quantity": "the barrier from the lowest earlier minimum on the surface to the saddle, in eV", "methods_and_checks": ["Plane-wave PAW DFT on slabs in the DFT code, with no zero-point terms. A learned potential proposed the structures, r²SCAN+rVV10 converged them, and any other method is a single point on those. Where 17 saddles from the same search were set against experiments, mostly for small molecules on silicon and metals, r²SCAN+rVV10's energy from the gas was off by 0.38 eV on average (70% of their mean size), and too low in 16. Against seven measured activation energies of eliminations from silanes, halodisilanes and germanes in the gas, r²SCAN+rVV10 with zero-point terms was off by 0.18 eV on average (8%), and missed our mark on the changes between like reactions (0.28 eV off, or about 100% of their mean size). On those molecules ωB97M-V (7%) and CCSD(T) (5%) met our marks. The highest step of one atom's removal didn't predict the measured activation energies of eight whole etches of Si and SiO₂, and missed our mark. Three of those, all by halogens or their atoms, had a stage for which no path to a stable product was found, and the other five were off by 0.8 eV on average (about 80%). RPBE has no dispersion term, so can put a state that dispersion binds, as it does a large adsorbed molecule, far too high. The methods' agreement is therefore also counted without it. A value “on a cluster” is a hybrid's on the slab, corrected to the named method on a cluster that is cut from it, and so isn't independent of that hybrid's."], "members": [{"member": "0, (*Si)₂(*SiH)SiF, bond to *Si (a back bond)", "note": "Its own record lists a doubt.", "r²SCAN+rVV10": 0.82, "CCSD(T) on a cluster": 0.98, "HSE06-D3(BJ)": 0.95, "rev-vdW-DF2": 0.83, "RPBE": 0.93, "ωB97M-V": 0.96}, {"member": "0, (*Si)₂(*SiH)SiF, bond to *SiH (a dimer bond)", "note": "Only a later part of the step has a saddle."}, {"member": "1, (*Si)₂SiF₂, bond to *Si (a back bond)", "note": "Its own record lists a doubt.", "r²SCAN+rVV10": 0.55, "CCSD(T) on a cluster": 0.69, "HSE06-D3(BJ)": 0.66, "rev-vdW-DF2": 0.65, "RPBE": 0.81, "ωB97M-V": 0.69}, {"member": "2, (*Si)SiF₃, bond to *Si (a back bond)", "note": "Its own record lists a doubt. Earlier steps left its group in a pit, and the value includes the relief of any strain there.", "r²SCAN+rVV10": 0.58, "CCSD(T) on a cluster": 0.67, "HSE06-D3(BJ)": 0.57, "rev-vdW-DF2": 0.64, "RPBE": 0.9, "ωB97M-V": 0.64}], "agreement": {"margin": 0.03, "all methods but CCSD(T) on a cluster and RPBE": {"on_each_member's_sign": {"agree": 3, "disagree": 0}, "on_each_pair's_order": {"agree": 2, "disagree": 0, "too_close_to_tell": 1}}, "all methods": {"on_each_member's_sign": {"agree": 3, "disagree": 0}, "on_each_pair's_order": {"agree": 1, "disagree": 1, "too_close_to_tell": 1}}, "HSE06-D3(BJ) against r²SCAN+rVV10": {"on_each_member's_sign": {"agree": 3, "disagree": 0}, "on_each_pair's_order": {"agree": 2, "disagree": 0, "too_close_to_tell": 1}, "mean_difference": 0.0767, "mean_absolute_difference_as_percent_of_the_mean_size": 12.8, "mean_absolute_difference_in_changes_between_members_as_percent_of_their_mean_size": 51.9}, "rev-vdW-DF2 against r²SCAN+rVV10": {"on_each_member's_sign": {"agree": 3, "disagree": 0}, "on_each_pair's_order": {"agree": 2, "disagree": 0, "too_close_to_tell": 1}, "mean_difference": 0.0567, "mean_absolute_difference_as_percent_of_the_mean_size": 8.7, "mean_absolute_difference_in_changes_between_members_as_percent_of_their_mean_size": 33.3}, "ωB97M-V against r²SCAN+rVV10": {"on_each_member's_sign": {"agree": 3, "disagree": 0}, "on_each_pair's_order": {"agree": 2, "disagree": 0, "too_close_to_tell": 1}, "mean_difference": 0.113, "mean_absolute_difference_as_percent_of_the_mean_size": 17.4, "mean_absolute_difference_in_changes_between_members_as_percent_of_their_mean_size": 29.6}, "CCSD(T) on a cluster against r²SCAN+rVV10": {"on_each_member's_sign": {"agree": 3, "disagree": 0}, "on_each_pair's_order": {"agree": 2, "disagree": 0, "too_close_to_tell": 1}, "mean_difference": 0.13, "mean_absolute_difference_as_percent_of_the_mean_size": 20.0, "mean_absolute_difference_in_changes_between_members_as_percent_of_their_mean_size": 25.9}, "RPBE against r²SCAN+rVV10": {"on_each_member's_sign": {"agree": 3, "disagree": 0}, "on_each_pair's_order": {"agree": 1, "disagree": 0, "too_close_to_tell": 2}, "mean_difference": 0.23, "mean_absolute_difference_as_percent_of_the_mean_size": 35.4, "mean_absolute_difference_in_changes_between_members_as_percent_of_their_mean_size": 77.8}}}, {"quantity": "the largest rise on the whole way from the reactants to the products, any desorption included, in eV", "methods_and_checks": ["Plane-wave PAW DFT on slabs in the DFT code, with no zero-point terms. A learned potential proposed the structures, r²SCAN+rVV10 converged them, and any other method is a single point on those. Where 17 saddles from the same search were set against experiments, mostly for small molecules on silicon and metals, r²SCAN+rVV10's energy from the gas was off by 0.38 eV on average (70% of their mean size), and too low in 16. Against seven measured activation energies of eliminations from silanes, halodisilanes and germanes in the gas, r²SCAN+rVV10 with zero-point terms was off by 0.18 eV on average (8%), and missed our mark on the changes between like reactions (0.28 eV off, or about 100% of their mean size). On those molecules ωB97M-V (7%) and CCSD(T) (5%) met our marks. The highest step of one atom's removal didn't predict the measured activation energies of eight whole etches of Si and SiO₂, and missed our mark. Three of those, all by halogens or their atoms, had a stage for which no path to a stable product was found, and the other five were off by 0.8 eV on average (about 80%). RPBE has no dispersion term, so can put a state that dispersion binds, as it does a large adsorbed molecule, far too high. The methods' agreement is therefore also counted without it. A value “on a cluster” is a hybrid's on the slab, corrected to the named method on a cluster that is cut from it, and so isn't independent of that hybrid's."], "members": [{"member": "0, (*Si)₂(*SiH)SiF, bond to *Si (a back bond)", "note": "Its own record lists a doubt.", "r²SCAN+rVV10": 0.82, "CCSD(T) on a cluster": 0.98, "HSE06-D3(BJ)": 0.95, "rev-vdW-DF2": 0.83, "RPBE": 0.93, "ωB97M-V": 0.96}, {"member": "0, (*Si)₂(*SiH)SiF, bond to *SiH (a dimer bond)", "note": "Only a later part of the step has a saddle."}, {"member": "1, (*Si)₂SiF₂, bond to *Si (a back bond)", "note": "Its own record lists a doubt.", "r²SCAN+rVV10": 0.55, "CCSD(T) on a cluster": 0.69, "HSE06-D3(BJ)": 0.66, "rev-vdW-DF2": 0.65, "RPBE": 0.81, "ωB97M-V": 0.69}, {"member": "2, (*Si)SiF₃, bond to *Si (a back bond)", "note": "Its own record lists a doubt. Earlier steps left its group in a pit, and the value includes the relief of any strain there.", "r²SCAN+rVV10": 0.58, "CCSD(T) on a cluster": 0.67, "HSE06-D3(BJ)": 0.57, "rev-vdW-DF2": 0.64, "RPBE": 0.9, "ωB97M-V": 0.64}], "agreement": {"margin": 0.03, "all methods but CCSD(T) on a cluster and RPBE": {"on_each_member's_sign": {"agree": 3, "disagree": 0}, "on_each_pair's_order": {"agree": 2, "disagree": 0, "too_close_to_tell": 1}}, "all methods": {"on_each_member's_sign": {"agree": 3, "disagree": 0}, "on_each_pair's_order": {"agree": 1, "disagree": 1, "too_close_to_tell": 1}}, "HSE06-D3(BJ) against r²SCAN+rVV10": {"on_each_member's_sign": {"agree": 3, "disagree": 0}, "on_each_pair's_order": {"agree": 2, "disagree": 0, "too_close_to_tell": 1}, "mean_difference": 0.0767, "mean_absolute_difference_as_percent_of_the_mean_size": 12.8, "mean_absolute_difference_in_changes_between_members_as_percent_of_their_mean_size": 51.9}, "rev-vdW-DF2 against r²SCAN+rVV10": {"on_each_member's_sign": {"agree": 3, "disagree": 0}, "on_each_pair's_order": {"agree": 2, "disagree": 0, "too_close_to_tell": 1}, "mean_difference": 0.0567, "mean_absolute_difference_as_percent_of_the_mean_size": 8.7, "mean_absolute_difference_in_changes_between_members_as_percent_of_their_mean_size": 33.3}, "ωB97M-V against r²SCAN+rVV10": {"on_each_member's_sign": {"agree": 3, "disagree": 0}, "on_each_pair's_order": {"agree": 2, "disagree": 0, "too_close_to_tell": 1}, "mean_difference": 0.113, "mean_absolute_difference_as_percent_of_the_mean_size": 17.4, "mean_absolute_difference_in_changes_between_members_as_percent_of_their_mean_size": 29.6}, "CCSD(T) on a cluster against r²SCAN+rVV10": {"on_each_member's_sign": {"agree": 3, "disagree": 0}, "on_each_pair's_order": {"agree": 2, "disagree": 0, "too_close_to_tell": 1}, "mean_difference": 0.13, "mean_absolute_difference_as_percent_of_the_mean_size": 20.0, "mean_absolute_difference_in_changes_between_members_as_percent_of_their_mean_size": 25.9}, "RPBE against r²SCAN+rVV10": {"on_each_member's_sign": {"agree": 3, "disagree": 0}, "on_each_pair's_order": {"agree": 1, "disagree": 0, "too_close_to_tell": 2}, "mean_difference": 0.23, "mean_absolute_difference_as_percent_of_the_mean_size": 35.4, "mean_absolute_difference_in_changes_between_members_as_percent_of_their_mean_size": 77.8}}}, {"quantity": "the saddle's energy from the gas, in eV", "methods_and_checks": ["Plane-wave PAW DFT on slabs in the DFT code, with no zero-point terms. A learned potential proposed the structures, r²SCAN+rVV10 converged them, and any other method is a single point on those. Where 17 saddles from the same search were set against experiments, mostly for small molecules on silicon and metals, r²SCAN+rVV10's energy from the gas was off by 0.38 eV on average (70% of their mean size), and too low in 16. Against seven measured activation energies of eliminations from silanes, halodisilanes and germanes in the gas, r²SCAN+rVV10 with zero-point terms was off by 0.18 eV on average (8%), and missed our mark on the changes between like reactions (0.28 eV off, or about 100% of their mean size). On those molecules ωB97M-V (7%) and CCSD(T) (5%) met our marks. The highest step of one atom's removal didn't predict the measured activation energies of eight whole etches of Si and SiO₂, and missed our mark. Three of those, all by halogens or their atoms, had a stage for which no path to a stable product was found, and the other five were off by 0.8 eV on average (about 80%). RPBE has no dispersion term, so can put a state that dispersion binds, as it does a large adsorbed molecule, far too high. The methods' agreement is therefore also counted without it. A value “on a cluster” is a hybrid's on the slab, corrected to the named method on a cluster that is cut from it, and so isn't independent of that hybrid's."], "members": [{"member": "0, (*Si)₂(*SiH)SiF, bond to *Si (a back bond)", "note": "Its own record lists a doubt.", "r²SCAN+rVV10": -0.25, "CCSD(T) on a cluster": 0.1, "HSE06-D3(BJ)": 0.02, "rev-vdW-DF2": -0.13, "RPBE": 0.78, "ωB97M-V": -0.03}, {"member": "0, (*Si)₂(*SiH)SiF, bond to *SiH (a dimer bond)", "note": "Only a later part of the step has a saddle."}, {"member": "1, (*Si)₂SiF₂, bond to *Si (a back bond)", "note": "Its own record lists a doubt.", "r²SCAN+rVV10": -0.49, "CCSD(T) on a cluster": -0.18, "HSE06-D3(BJ)": -0.24, "rev-vdW-DF2": -0.3, "RPBE": 0.52, "ωB97M-V": -0.27}, {"member": "2, (*Si)SiF₃, bond to *Si (a back bond)", "note": "Its own record lists a doubt. Earlier steps left its group in a pit, and the value includes the relief of any strain there.", "r²SCAN+rVV10": -0.44, "CCSD(T) on a cluster": -0.18, "HSE06-D3(BJ)": -0.33, "rev-vdW-DF2": -0.27, "RPBE": 0.44, "ωB97M-V": -0.27}], "agreement": {"margin": 0.03, "all methods but CCSD(T) on a cluster and RPBE": {"on_each_member's_sign": {"agree": 2, "disagree": 0, "too_close_to_tell": 1}, "on_each_pair's_order": {"agree": 2, "disagree": 1}}, "all methods": {"on_each_member's_sign": {"agree": 0, "disagree": 3}, "on_each_pair's_order": {"agree": 2, "disagree": 1}}, "HSE06-D3(BJ) against r²SCAN+rVV10": {"on_each_member's_sign": {"agree": 2, "disagree": 0, "too_close_to_tell": 1}, "on_each_pair's_order": {"agree": 2, "disagree": 1}, "mean_difference": 0.21, "mean_absolute_difference_as_percent_of_the_mean_size": 53.4, "mean_absolute_difference_in_changes_between_members_as_percent_of_their_mean_size": 66.7}, "rev-vdW-DF2 against r²SCAN+rVV10": {"on_each_member's_sign": {"agree": 3, "disagree": 0}, "on_each_pair's_order": {"agree": 2, "disagree": 0, "too_close_to_tell": 1}, "mean_difference": 0.16, "mean_absolute_difference_as_percent_of_the_mean_size": 40.7, "mean_absolute_difference_in_changes_between_members_as_percent_of_their_mean_size": 29.2}, "ωB97M-V against r²SCAN+rVV10": {"on_each_member's_sign": {"agree": 2, "disagree": 0, "too_close_to_tell": 1}, "on_each_pair's_order": {"agree": 2, "disagree": 0, "too_close_to_tell": 1}, "mean_difference": 0.203, "mean_absolute_difference_as_percent_of_the_mean_size": 51.7, "mean_absolute_difference_in_changes_between_members_as_percent_of_their_mean_size": 20.8}, "CCSD(T) on a cluster against r²SCAN+rVV10": {"on_each_member's_sign": {"agree": 2, "disagree": 1}, "on_each_pair's_order": {"agree": 2, "disagree": 0, "too_close_to_tell": 1}, "mean_difference": 0.307, "mean_absolute_difference_as_percent_of_the_mean_size": 78.0, "mean_absolute_difference_in_changes_between_members_as_percent_of_their_mean_size": 37.5}, "RPBE against r²SCAN+rVV10": {"on_each_member's_sign": {"agree": 0, "disagree": 3}, "on_each_pair's_order": {"agree": 2, "disagree": 1}, "mean_difference": 0.973, "mean_absolute_difference_as_percent_of_the_mean_size": 247.5, "mean_absolute_difference_in_changes_between_members_as_percent_of_their_mean_size": 62.5}}}, {"quantity": "the adsorption energy, in eV", "methods_and_checks": ["Plane-wave PAW DFT on slabs in the DFT code, with no zero-point terms. A learned potential proposed the structures, r²SCAN+rVV10 converged them, and any other method is a single point on those. Where 17 saddles from the same search were set against experiments, mostly for small molecules on silicon and metals, r²SCAN+rVV10's energy from the gas was off by 0.38 eV on average (70% of their mean size), and too low in 16. Against seven measured activation energies of eliminations from silanes, halodisilanes and germanes in the gas, r²SCAN+rVV10 with zero-point terms was off by 0.18 eV on average (8%), and missed our mark on the changes between like reactions (0.28 eV off, or about 100% of their mean size). On those molecules ωB97M-V (7%) and CCSD(T) (5%) met our marks. The highest step of one atom's removal didn't predict the measured activation energies of eight whole etches of Si and SiO₂, and missed our mark. Three of those, all by halogens or their atoms, had a stage for which no path to a stable product was found, and the other five were off by 0.8 eV on average (about 80%). RPBE has no dispersion term, so can put a state that dispersion binds, as it does a large adsorbed molecule, far too high. The methods' agreement is therefore also counted without it. A value “on a cluster” is a hybrid's on the slab, corrected to the named method on a cluster that is cut from it, and so isn't independent of that hybrid's."], "members": [{"member": "0, (*Si)₂(*SiH)SiF, bond to *Si (a back bond)", "note": "Its own record lists a doubt.", "r²SCAN+rVV10": -1.08, "CCSD(T) on a cluster": -0.88, "HSE06-D3(BJ)": -0.93, "rev-vdW-DF2": -0.97, "RPBE": -0.14, "ωB97M-V": -0.99}, {"member": "0, (*Si)₂(*SiH)SiF, bond to *SiH (a dimer bond)", "note": "Its own record lists a doubt. Its path starts with one bond already parted, for which no saddle was located.", "r²SCAN+rVV10": -1.08, "CCSD(T) on a cluster": -0.89, "HSE06-D3(BJ)": -0.93, "rev-vdW-DF2": -0.97, "RPBE": -0.15, "ωB97M-V": -0.99}, {"member": "1, (*Si)₂SiF₂, bond to *Si (a back bond)", "note": "Its own record lists a doubt.", "r²SCAN+rVV10": -1.04, "CCSD(T) on a cluster": -0.87, "HSE06-D3(BJ)": -0.9, "rev-vdW-DF2": -0.95, "RPBE": -0.29, "ωB97M-V": -0.96}, {"member": "2, (*Si)SiF₃, bond to *Si (a back bond)", "note": "Its own record lists a doubt. Earlier steps left its group in a pit, and the value includes the relief of any strain there.", "r²SCAN+rVV10": -0.99, "CCSD(T) on a cluster": -0.85, "HSE06-D3(BJ)": -0.9, "rev-vdW-DF2": -0.92, "RPBE": -0.46, "ωB97M-V": -0.91}], "agreement": {"margin": 0.03, "all methods but CCSD(T) on a cluster and RPBE": {"on_each_member's_sign": {"agree": 4, "disagree": 0}, "on_each_pair's_order": {"agree": 0, "disagree": 0, "too_close_to_tell": 6}}, "all methods": {"on_each_member's_sign": {"agree": 4, "disagree": 0}, "on_each_pair's_order": {"agree": 0, "disagree": 5, "too_close_to_tell": 1}}, "HSE06-D3(BJ) against r²SCAN+rVV10": {"on_each_member's_sign": {"agree": 4, "disagree": 0}, "on_each_pair's_order": {"agree": 0, "disagree": 0, "too_close_to_tell": 6}, "mean_difference": 0.133, "mean_absolute_difference_as_percent_of_the_mean_size": 12.6, "mean_absolute_difference_in_changes_between_members_as_percent_of_their_mean_size": 61.3}, "rev-vdW-DF2 against r²SCAN+rVV10": {"on_each_member's_sign": {"agree": 4, "disagree": 0}, "on_each_pair's_order": {"agree": 2, "disagree": 0, "too_close_to_tell": 4}, "mean_difference": 0.095, "mean_absolute_difference_as_percent_of_the_mean_size": 9.1, "mean_absolute_difference_in_changes_between_members_as_percent_of_their_mean_size": 45.2}, "ωB97M-V against r²SCAN+rVV10": {"on_each_member's_sign": {"agree": 4, "disagree": 0}, "on_each_pair's_order": {"agree": 3, "disagree": 0, "too_close_to_tell": 3}, "mean_difference": 0.085, "mean_absolute_difference_as_percent_of_the_mean_size": 8.1, "mean_absolute_difference_in_changes_between_members_as_percent_of_their_mean_size": 12.9}, "CCSD(T) on a cluster against r²SCAN+rVV10": {"on_each_member's_sign": {"agree": 4, "disagree": 0}, "on_each_pair's_order": {"agree": 1, "disagree": 0, "too_close_to_tell": 5}, "mean_difference": 0.175, "mean_absolute_difference_as_percent_of_the_mean_size": 16.7, "mean_absolute_difference_in_changes_between_members_as_percent_of_their_mean_size": 64.5}, "RPBE against r²SCAN+rVV10": {"on_each_member's_sign": {"agree": 4, "disagree": 0}, "on_each_pair's_order": {"agree": 0, "disagree": 5, "too_close_to_tell": 1}, "mean_difference": 0.788, "mean_absolute_difference_as_percent_of_the_mean_size": 75.2, "mean_absolute_difference_in_changes_between_members_as_percent_of_their_mean_size": 454.8}}}, {"quantity": "the reaction energy, in eV", "methods_and_checks": ["Plane-wave PAW DFT on slabs in the DFT code, with no zero-point terms. A learned potential proposed the structures, r²SCAN+rVV10 converged them, and any other method is a single point on those. Where 17 saddles from the same search were set against experiments, mostly for small molecules on silicon and metals, r²SCAN+rVV10's energy from the gas was off by 0.38 eV on average (70% of their mean size), and too low in 16. Against seven measured activation energies of eliminations from silanes, halodisilanes and germanes in the gas, r²SCAN+rVV10 with zero-point terms was off by 0.18 eV on average (8%), and missed our mark on the changes between like reactions (0.28 eV off, or about 100% of their mean size). On those molecules ωB97M-V (7%) and CCSD(T) (5%) met our marks. The highest step of one atom's removal didn't predict the measured activation energies of eight whole etches of Si and SiO₂, and missed our mark. Three of those, all by halogens or their atoms, had a stage for which no path to a stable product was found, and the other five were off by 0.8 eV on average (about 80%). RPBE has no dispersion term, so can put a state that dispersion binds, as it does a large adsorbed molecule, far too high. The methods' agreement is therefore also counted without it. A value “on a cluster” is a hybrid's on the slab, corrected to the named method on a cluster that is cut from it, and so isn't independent of that hybrid's."], "members": [{"member": "0, (*Si)₂(*SiH)SiF, bond to *Si (a back bond)", "note": "Its own record lists a doubt.", "r²SCAN+rVV10": -0.87, "CCSD(T) on a cluster": -0.79, "HSE06-D3(BJ)": -0.64, "rev-vdW-DF2": -0.74, "RPBE": -0.33, "ωB97M-V": -0.89}, {"member": "0, (*Si)₂(*SiH)SiF, bond to *SiH (a dimer bond)", "note": "Its own record lists a doubt.", "r²SCAN+rVV10": -1.59, "CCSD(T) on a cluster": -1.57, "HSE06-D3(BJ)": -1.38, "rev-vdW-DF2": -1.43, "RPBE": -0.97, "ωB97M-V": -1.64}, {"member": "1, (*Si)₂SiF₂, bond to *Si (a back bond)", "note": "Its own record lists a doubt.", "r²SCAN+rVV10": -1.29, "CCSD(T) on a cluster": -1.27, "HSE06-D3(BJ)": -1.06, "rev-vdW-DF2": -1.11, "RPBE": -0.74, "ωB97M-V": -1.32}, {"member": "2, (*Si)SiF₃, bond to *Si (a back bond)", "note": "Its own record lists a doubt. Earlier steps left its group in a pit, and the value includes the relief of any strain there.", "r²SCAN+rVV10": -1.5, "CCSD(T) on a cluster": -1.54, "HSE06-D3(BJ)": -1.29, "rev-vdW-DF2": -1.37, "RPBE": -1.81, "ωB97M-V": -1.46}], "agreement": {"margin": 0.03, "all methods but CCSD(T) on a cluster and RPBE": {"on_each_member's_sign": {"agree": 4, "disagree": 0}, "on_each_pair's_order": {"agree": 6, "disagree": 0}}, "all methods": {"on_each_member's_sign": {"agree": 4, "disagree": 0}, "on_each_pair's_order": {"agree": 5, "disagree": 1}}, "HSE06-D3(BJ) against r²SCAN+rVV10": {"on_each_member's_sign": {"agree": 4, "disagree": 0}, "on_each_pair's_order": {"agree": 6, "disagree": 0}, "mean_difference": 0.22, "mean_absolute_difference_as_percent_of_the_mean_size": 16.8, "mean_absolute_difference_in_changes_between_members_as_percent_of_their_mean_size": 3.4}, "rev-vdW-DF2 against r²SCAN+rVV10": {"on_each_member's_sign": {"agree": 4, "disagree": 0}, "on_each_pair's_order": {"agree": 6, "disagree": 0}, "mean_difference": 0.15, "mean_absolute_difference_as_percent_of_the_mean_size": 11.4, "mean_absolute_difference_in_changes_between_members_as_percent_of_their_mean_size": 7.6}, "ωB97M-V against r²SCAN+rVV10": {"on_each_member's_sign": {"agree": 4, "disagree": 0}, "on_each_pair's_order": {"agree": 6, "disagree": 0}, "mean_difference": -0.015, "mean_absolute_difference_as_percent_of_the_mean_size": 2.7, "mean_absolute_difference_in_changes_between_members_as_percent_of_their_mean_size": 11.8}, "CCSD(T) on a cluster against r²SCAN+rVV10": {"on_each_member's_sign": {"agree": 4, "disagree": 0}, "on_each_pair's_order": {"agree": 5, "disagree": 0, "too_close_to_tell": 1}, "mean_difference": 0.02, "mean_absolute_difference_as_percent_of_the_mean_size": 3.0, "mean_absolute_difference_in_changes_between_members_as_percent_of_their_mean_size": 15.2}, "RPBE against r²SCAN+rVV10": {"on_each_member's_sign": {"agree": 4, "disagree": 0}, "on_each_pair's_order": {"agree": 5, "disagree": 1}, "mean_difference": 0.35, "mean_absolute_difference_as_percent_of_the_mean_size": 38.5, "mean_absolute_difference_in_changes_between_members_as_percent_of_their_mean_size": 118.1}}}]}